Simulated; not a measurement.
{"material": "amorphous La₀.₆Si₀.₄O₁.₄₆N₀.₁₆ on 4H-SiC", "family": "amorphous insulators on GaN and silicon carbide", "design": {"channel": "4H-SiC", "host": "La", "guest": "Si", "share": 0.4, "nitrogen": 0.1}, "what": "band alignment of amorphous La₀.₆Si₀.₄O₁.₄₆N₀.₁₆ on 4H-SiC(0001)", "method": "The line-up is the mean of 10 stacks in r²SCAN, and the insulator's edges are the median of 6 vibrating cells in dielectric-dependent PBE0. All were quenched with the learned potential PET-MAD. The channel's edges are HSE06's, with spin–orbit coupling. The code is our DFT code, but for the channel's lattice and spin–orbit shift and the permittivity, which are VASP's. The interfaces are abrupt, with no interlayer. A stack has a gap if r²SCAN gives it over 0.3 eV at its one k-point. The others are averaged in, and the barriers are unsound if they are the majority. The optical permittivity is from r²SCAN in VASP.", "check_against_measurements": {"summary": "Barriers for holes were compared with 18 photoemission values from three groups, mostly of simple oxides on GaN. A change of insulator within one group's values was 0.63 eV off, against 1.03 eV for predicting no change, but among the metal oxides alone it was hardly better than predicting no change. Barriers for electrons failed the same check (1.6 eV off, no better than no change), and oxynitrides, the interface's own dipole and the other properties are unchecked.", "properties": {"barrier for holes": {"bar": "missed, with an error in a change of 0.63 eV, where 0.5 was allowed and predicting no change gives 1.03", "least_change_taken_as_resolved": "0.65 eV"}}, "failed": {"barrier for electrons": "an error in a change of 1.63 eV, against a bar of 0.50 and 1.60 for predicting no change"}}, "known_limit": "Against 12 measured cases on GaN and SiC, ten of this method's conduction edges were within about 0.8 eV, as often high as low. MgO's was about 3 eV too low, and that of an oxide of Al and Ti 1.5 eV too high. So a change in the barrier for electrons between insulators was no better than predicting none.", "caveats": ["By our own rule, a cell is partly crystallised if its cations' strongest Bragg peak is over half a perfect crystal's. Glassy ones have 0.15 to 0.4 of it, and some lie between.", "The hybrid's gaps of these glasses can miss those of real films by about 2 eV either way. Silica's is 9.9 eV against a measured 8.9 (Afanas'ev and Stesmans, 2000), and MgO's barriers on GaN are 2.3 eV for holes and 0.1 for electrons, against a measured 1.2 and 2.8 (Supardan and colleagues, 2019)."], "percent_of_stacks_with_a_gap": 100.0, "channel_gap_ev": 3.137, "values": {"electron_barrier_ev": 1.298, "hole_barrier_ev": 0.919, "insulator_gap_ev": 5.354, "density_g_cm3": 4.955, "optical_permittivity": 3.575}, "standard_errors_of_sampling": {"electron_barrier_ev": 0.197, "hole_barrier_ev": 0.164, "insulator_gap_ev": 0.157, "density_g_cm3": 0.061, "optical_permittivity": 0.028}, "partly_crystallised_but_counted_with_the_rest": {"stacks": "0 of 10", "cells_of_the_glass": "0 of 6"}, "definitions": "The barrier for holes is the channel's valence edge less the insulator's, and that for electrons is the insulator's conduction edge less the channel's. By our own rule, the glass's valence edge passes over one filled level for every 20 anions, which in oxides usually puts it 0.2 to 0.7 eV under the highest, and with nitrogen can put it further. Its conduction edge passes over up to as many empty levels that are spread over fewer than ten atoms.", "run_times": ["r²SCAN and HSE06 on the channel's crystal in our DFT code (8 atoms): 8 s on 16 vCPUs (Intel Xeon).", "melt, quench and vibrations of the glass with PET-MAD, 6 runs (105 atoms): 1,453 to 2,570 s each on 4 vCPUs (AMD EPYC, Intel Xeon).", "r²SCAN relaxation of the glass in our DFT code, 6 runs (105 atoms): 165 to 677 s each on 16 vCPUs (AMD EPYC).", "levels of the glass in our DFT code, once with HSE06 and twice with dielectric-dependent PBE0, 6 runs (105 atoms): 251 to 598 s each on 16 vCPUs (AMD EPYC, Intel Xeon).", "melt and quench of the insulator on the channel with PET-MAD, 10 runs (271 atoms): 1,059 to 2,061 s each on 16 vCPUs (AMD EPYC).", "r²SCAN relaxation of the stack in our DFT code, 10 runs (367 atoms): 208 to 428 s each on 16 vCPUs (AMD EPYC, Intel Xeon)."]}